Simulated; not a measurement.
{"formula": "C8H10Br2MnN4O2", "space_group": "C2/c", "property": "magnetic ground state among collinear orders", "method": {"name": "r²SCAN+rVV10", "program": "dft", "known_error": "On insulators without a U in our tests, it told rightly whether a magnet has a net moment or is an antiferromagnet in 124 of 135, missed measured ordered moments by 0.4 μB on average, and gave an order to 9 of 22 that really have none. Its competing phases and elements may have used one too. Put on one zero, their energies agreed within 0.13 meV per atom in nine of ten, but about one magnetic run in fifty ended in another state."}, "notes": ["The moments are spins alone, and a site's is that within a sphere whose radius is about 0.4 of its atom's shortest bond.", "Without a U, the gap in r²SCAN+rVV10 of a compound with moments on an open d shell can be several times too narrow."], "caution": "Some of these results are doubtful; see the notes after them.", "structure": {"cell": {"a": 17.732, "b": 8.111, "c": 10.029, "beta": 123.63}, "sites": [["Mn", "4e", 0, 0.2083, 0.25], ["C", "8f", 0.044, 0.0356, 0.0242], ["C", "8f", 0.1607, 0.209, 0.1869], ["C", "8f", 0.1618, 0.0445, 0.9936], ["C", "8f", 0.2051, 0.1594, 0.1155], ["O", "8f", 0.0779, 0.2575, 0.7104], ["N", "8f", 0.0807, 0.0167, 0.4469], ["N", "8f", 0.0805, 0.146, 0.143], ["H", "8f", 0.0742, 0.3382, 0.7781], ["H", "8f", 0.0806, 0.3246, 0.6327], ["H", "8f", 0.1892, 0.2994, 0.2826], ["H", "8f", 0.1924, -0.0006, 0.9324], ["H", "8f", 0.2286, 0.2924, 0.8453], ["Br", "8f", 0.1172, 0.4244, 0.4526]], "relaxed_in": "r²SCAN+rVV10", "starting_structure": "a measured one from the Crystallography Open Database"}, "values": {"magnetic_order": "antiferromagnetic", "kind_of_order_is_decided_in_this_method": true, "net_moment_μB_per_formula_unit": 0.0, "site_moments_μB": {"Mn": [4.24, -4.24]}, "list_of_orders": [{"order": "the ground state's order (spins opposed in all of the Mn–Mn pairs at 6.05 Å, all at 6.89 Å and all at 7.41 Å)", "energy_meV_per_magnetic_atom": -4.4}, {"order": "spins opposed in all of the Mn–Mn pairs at 6.05 Å, all at 6.89 Å and none at 7.41 Å", "energy_meV_per_magnetic_atom": -4.3}, {"order": "spins opposed in all of the Mn–Mn pairs at 6.05 Å, none at 6.89 Å and half at 7.41 Å", "energy_meV_per_magnetic_atom": -4.1}, {"order": "spins opposed in half of the Mn–Mn pairs at 6.05 Å, half at 6.89 Å and all at 7.41 Å", "energy_meV_per_magnetic_atom": -2.3}, {"order": "parallel spins", "energy_meV_per_magnetic_atom": 0}]}, "ground_state": {"method": "r²SCAN+rVV10", "program": "dft", "energy_above_hull_meV_per_atom": 198}, "notes_on_the_results": {"notes": ["By their coarse meshes of k-points, the list's energies can be several meV off.", "Spins are opposed in all of the Mn–Mn pairs at 6.05 Å and in all at 6.89 Å. The spins form alternating (001) layers, 4.2 Å apart. With its spins parallel, the net moment is 5.00 μB per formula unit, which counts the spin outside the spheres too.", "This is the lowest state found from nine collinear starts. The list's distances and energies, per Mn, are from rougher runs with fewer k-points, on the structure relaxed from parallel spins. With the full k-points, and relaxed only where that promised a gain, this state lies 4.4 meV per Mn below parallel spins. Relaxing this order promised next to no gain, so its structure is the one to which the parallel start relaxed. The list leaves out further states, from −2.2 up."]}}